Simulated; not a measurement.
{"formula": "CaCuIn6", "space_group": "P4/mmm", "property": "electric field gradients and quadrupole couplings", "method": {"name": "r²SCAN", "program": "dft", "known_error": "In our tests on 74 crystals, 83 quadrupole couplings of various elements lay typically 10% from the measured ones, and within 25% four times in five, though small ones can be far off."}, "notes": ["The gradients are for atoms at rest. Vzz is the tensor's principal value of largest size. A coupling is the size of eQVzz/h, for the isotope's tabulated quadrupole moment Q (Stone, IAEA, INDC(NDS)-0833, 2021). A site's number counts its element's sites in the structure's order.", "Spin–orbit coupling is left out, which can move the gradients at and beside In. In our tests it moved some heavy elements' by next to nothing, and Bi's in Bi₂Se₃ by over half.", "At Ca, In1 and In2, a coarser mesh of k-points may change the gradient by up to a quarter, or by 0.04 × 10²¹ V/m² where it is small."], "caution": "Some of these results are doubtful; see the notes after them.", "structure": {"cell": {"a": 4.628, "c": 9.379}, "sites": [["Ca", "1a", 0, 0, 0], ["Cu", "1b", 0, 0, 0.5], ["In", "2h", 0.5, 0.5, 0.1464], ["In", "4i", 0, 0.5, 0.3381]], "relaxed_in": "r²SCAN", "starting_structure": "a calculated one from the Alexandria database"}, "values": {"sites": {"Ca": {"Vzz_1e21_V_per_m2": 1.11, "asymmetry": 0.0, "isotope": "43Ca", "quadrupole_coupling_size_MHz": 1.1, "highest_NQR_line_MHz": 0.235}, "Cu": {"Vzz_1e21_V_per_m2": 0.03}, "In1": {"Vzz_1e21_V_per_m2": -0.37, "asymmetry": 0.0, "isotope": "115In", "quadrupole_coupling_size_MHz": 6.87, "highest_NQR_line_MHz": 1.15}, "In2": {"Vzz_1e21_V_per_m2": 5.52, "asymmetry": 0.29, "isotope": "115In", "quadrupole_coupling_size_MHz": 103, "highest_NQR_line_MHz": 17.0}}}, "ground_state": {"method": "r²SCAN", "program": "dft", "energy_above_hull_meV_per_atom": 56, "magnetic_order": "none"}, "notes_on_the_results": {"notes": ["At Cu, a coarser mesh of k-points changes the gradient by 66%.", "By Löwdin's projections, Cu's d orbitals hold 9.73 electrons, and dxy + dx²−y² − (dxz + dyz)/2 − dz² is 0.00, with z along the axis of Vzz. These counts move charge from anions to cations, so they compare only between sites with like neighbours, and to about 0.03 electron. A positive imbalance makes Vzz more positive, but uneven p orbitals, which aren't counted, often outweigh it.", "At Cu the asymmetry comes out as 0.00, with Vzz along c, and 63Cu's coupling and highest NQR line as 0.173 and 0.087 MHz. Only Vzz is given as a value, and it shows only that the gradient is near zero, since in a metal so small a one may be mostly the k-mesh's noise."]}, "run_times": {"this_property": ["r²SCAN single point with electric field gradients (8 atoms, 1,944 k-points): 14 s on 16 vCPUs (AMD EPYC).", "r²SCAN single point with electric field gradients (8 atoms, 968 k-points): 32 s on 4 vCPUs (Intel Xeon).", "r²SCAN single point (8 atoms, 432 k-points): 34 s on 4 vCPUs (Intel Xeon).", "Together these used 8.1 vCPU-minutes."]}}